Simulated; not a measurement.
{"formula": "MgBeS2", "space_group": "I-42d", "property": "band gap under pressure", "method": {"name": "r²SCAN, from cells of slightly less and more volume with the shape and atoms relaxed, at 0 K", "program": "dft", "known_error": "In our tests of r²SCAN on nine mostly stiff crystals without moments, the gap's dE/d ln V was on average 1.0 eV from the measured one and its dE/dP 7 meV per GPa, though a soft crystal's error per GPa can be many times that."}, "notes": ["The remaining notes are on the crystal's structure and ground state.", "The gap in r²SCAN is typically 20 to 30% too narrow, by our tests."], "structure": {"cell": {"a": 5.361, "c": 10.105}, "sites": [["Mg", "4a", 0, 0, 0], ["Be", "4b", 0, 0, 0.5], ["S", "8d", 0.2986, 0.25, 0.125]], "relaxed_in": "r²SCAN", "starting_structure": "a calculated one from the Alexandria database"}, "values": {"gap_slope_with_pressure_meV_per_GPa": -37.9, "gap_slope_with_log_volume_eV": 2.86, "least_direct_gap_slope_with_log_volume_eV": 2.86, "hydrostatic_bulk_modulus_GPa": 75.4}, "ground_state": {"method": "r²SCAN", "program": "dft", "energy_above_hull_meV_per_atom": 63, "band_gap_eV": 3.66, "magnetic_order": "none"}, "notes_on_the_results": {"notes": ["With 2% less and more volume (steps of 0.02 in ln V), and the shape and atoms relaxed, the pressure changes by +1.56 and −1.45 GPa, which is a bulk modulus of 75.4 GPa. Each 1% of volume changes a by 0.26% and c by 0.48%.", "The r²SCAN gap changes by −58 meV when squeezed and by +56 meV when stretched, so dE/d ln V is 2.86 eV and dE/dP is −37.9 meV per GPa.", "The gap stays direct, so the least direct gap has nearly the same slope."]}, "run_times": {"this_property": ["r²SCAN relaxation in a fixed cell, 7 runs (8 atoms, 245 k-points): from 10 s to 14 s (both of those: 1 step) on 4 vCPUs, summing to 82 s.", "r²SCAN single point with band energies, 3 runs (8 atoms, 75 k-points, bands at 40 k-points): 8 to 12 s each on 4 vCPUs, summing to 29 s.", "Together these used 7.4 vCPU-minutes."]}}